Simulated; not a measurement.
{"formula": "CaInMoF6", "space_group": "P-31c", "property": "effective masses", "method": {"name": "r²SCAN+U without spin–orbit coupling or phonons, as the bare bands' conductivity masses, averaged over each edge's carriers at 300 K", "program": "The DFT code and BoltzTraP2 26.3.1", "known_error": "We have no test on magnets, whose masses depend strongly on the functional and the U."}, "notes": ["A carrier's mass is the harmonic mean over directions.", "The distance to the next band is the least at one k-point, among the states within 0.1 eV of the edge.", "A density-of-states mass is that of one band with both spins which would hold as many carriers.", "Spin–orbit coupling on its heavy atoms can change the masses markedly.", "The moments are held in their order, which a real crystal may have lost at 300 K. Another order, even of nearly the same energy, can halve or double a heavy mass.", "These masses can depend strongly on the U, and with the same U two codes differed by a quarter in one of our tests. Real carriers in such a crystal may hop as small polarons, which are left out.", "Coordinates of k are in the reciprocal axes of the conventional cell.", "The remaining notes are on the crystal's structure and ground state.", "The gap in r²SCAN+U may be too narrow, but a U on Mo or W can also open a gap in a crystal that is really a metal.", "r²SCAN+U can choose the wrong magnetic order, or give one to a crystal that really has none."], "caution": "The crystal's structure or ground state is in some doubt; see the notes after the results.", "structure": {"cell": {"a": 5.905, "c": 11.023}, "sites": [["Ca", "2c", "1/3", "2/3", 0.25], ["In", "2b", 0, 0, 0], ["Mo", "2d", "2/3", "1/3", 0.25], ["F", "12i", 0.0244, 0.3808, 0.6505]], "relaxed_in": "r²SCAN+U (U = 2.7 eV on Mo)", "starting_structure": "a calculated one from the Alexandria database"}, "values": {"electron_mass_mₑ": 1.0, "electron_density_of_states_mass_mₑ": 1.5, "effective_density_of_conduction_states_at_300_K_per_cm3": 4.4e+19, "conduction_bottom_at": "M", "distance_to_the_next_conduction_band_of_its_spin_eV": 0.31, "distance_to_the_conduction_bottom_of_the_other_spin_eV": 0.21, "hole_mass_mₑ": 2.1, "hole_masses_by_direction_mₑ": {"in the ab plane": 2.4, "along c": 1.7}, "hole_density_of_states_mass_mₑ": 2.0, "effective_density_of_valence_states_at_300_K_per_cm3": 7.3e+19, "valence_top_at": "near k = (0.65, −0.33, 0.3)", "distance_to_the_next_valence_band_of_its_spin_eV": 0.2, "distance_to_the_valence_top_of_the_other_spin_eV": 0.51}, "ground_state": {"method": "r²SCAN+U", "program": "dft", "energy_above_hull_meV_per_atom": 93, "magnetic_order": "ferromagnetic", "kind_of_order_is_decided_in_this_method": false}, "notes_on_the_results": {"notes": ["The remaining notes are on the crystal's structure and ground state.", "The lowest calculated mixture of competing phases rests on the fitted energy of Mo, with which that metal's compounds are usually off by 0.1 eV for each of its atoms, and seldom by over 0.3. Alloys and other metal-rich compounds of Mo are left out in r²SCAN+U, and one of them might lower the mixture.", "The magnetic order is undecided, since the lowest states are too close to rank with confidence.", "The gap depends on the order: in r²SCAN+U and on the same k-points, another state, with opposed spins and no net moment, has a gap that is 0.25 eV wider."]}, "run_times": {"this_property": ["r²SCAN+U single point with band energies, 6 runs (18 atoms, 150 k-points, spin-polarised): from 11 s (bands at 1 k-point) to 67 s (bands at 320 k-points) on 16 vCPUs (AMD EPYC), summing to 4.2 min.", "BoltzTraP2, band interpolation and Boltzmann transport (18 atoms, 6 bands, 383 irreducible k-points): 4 s on 4 vCPUs (Intel Xeon).", "Together these used 67 vCPU-minutes."]}}